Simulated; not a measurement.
{"formula": "C16H18N2O9", "space_group": "P1", "property": "electric field gradients and quadrupole couplings", "method": {"name": "r²SCAN+rVV10", "program": "dft", "known_error": "In our tests on 74 crystals, 83 quadrupole couplings of various elements lay typically 10% from the measured ones, and within 25% four times in five, though small ones can be far off."}, "notes": ["The gradients are for atoms at rest. Vzz is the tensor's principal value of largest size. A coupling is the size of eQVzz/h, for the isotope's tabulated quadrupole moment Q (Stone, IAEA, INDC(NDS)-0833, 2021). A site's number counts its element's sites in the structure's order.", "Our tests had no ²H, and no ¹⁴N in a molecule. Where water or a CH₃, NH₃ or NH₄ group turns, a measured coupling is an average, and can be far smaller.", "The remaining notes are on the crystal's structure and ground state.", "In a crystal of molecules, the gap in r²SCAN+rVV10 was typically 35 to 45% narrower than by G₀W₀ in our tests."], "caution": "Some of these results are doubtful; see the notes after them.", "structure": {"cell": {"a": 3.649, "b": 9.954, "c": 11.194, "alpha": 86.25, "beta": 80.11, "gamma": 83.62}, "sites": [["C", "1a", 0, 0, 0], ["C", "1a", 0.0289, 0.1307, 0.3995], ["C", "1a", 0.0626, 0.9299, 0.1076], ["C", "1a", 0.1498, 0.9443, 0.8892], ["C", "1a", 0.2667, 0.8027, 0.1046], ["C", "1a", 0.331, 0.5008, 0.5536], ["C", "1a", 0.3546, 0.7335, 0.221], ["C", "1a", 0.3522, 0.8171, 0.8856], ["C", "1a", 0.4053, 0.7455, 0.9937], ["C", "1a", 0.5282, 0.7615, 0.7672], ["C", "1a", 0.6156, 0.2947, 0.572], ["C", "1a", 0.6767, 0.3385, 0.4491], ["C", "1a", 0.7548, 0.1669, 0.611], ["C", "1a", 0.7872, 0.1363, 0.9997], ["C", "1a", 0.8866, 0.2577, 0.3603], ["C", "1a", 0.9619, 0.086, 0.5221], ["H", "1a", 0.0804, -0.0137, 0.5487], ["H", "1a", 0.112, 1.0013, 0.8057], ["H", "1a", 0.2002, 0.0641, 0.3346], ["H", "1a", 0.1584, 0.5935, 0.5768], ["H", "1a", 0.198, 0.4351, 0.0175], ["H", "1a", 0.2993, 0.4043, 0.7259], ["H", "1a", 0.3288, 0.487, 0.1346], ["H", "1a", 0.4761, 0.5278, 0.363], ["H", "1a", 0.5687, 0.6476, 0.9914], ["H", "1a", 0.5061, 0.2747, 0.1003], ["H", "1a", 0.6016, 0.8016, 0.5927], ["H", "1a", 0.595, 0.765, 0.4132], ["H", "1a", 0.7044, 0.1341, 0.7061], ["H", "1a", 0.8951, 0.3644, 0.8866], ["H", "1a", 0.895, 0.5191, 0.8456], ["H", "1a", 0.9373, 0.2928, 0.2659], ["H", "1a", 0.9961, 0.7816, 0.4267], ["H", "1a", 0.9537, 0.9739, 0.194], ["O", "1a", 0.0521, 0.4397, 0.8713], ["O", "1a", 0.3445, 0.8098, 0.308], ["O", "1a", 0.2678, 0.4077, 0.0968], ["O", "1a", 0.438, 0.6074, 0.2256], ["O", "1a", 0.4603, 0.8403, 0.6736], ["O", "1a", 0.6478, 0.1796, 0.1076], ["O", "1a", 0.7263, 0.6531, 0.7577], ["O", "1a", 0.7684, 0.7484, 0.4736], ["O", "1a", 0.7499, 0.2015, 0.9044], ["N", "1a", 0.4009, 0.4002, 0.6336], ["N", "1a", 0.492, 0.4674, 0.4424]], "relaxed_in": "r²SCAN+rVV10", "starting_structure": "a measured one from the Crystallography Open Database"}, "values": {"sites": {"C1": {"Vzz_1e21_V_per_m2": 2.24, "asymmetry": 0.58}, "C2": {"Vzz_1e21_V_per_m2": 2.96, "asymmetry": 0.08}, "C3": {"Vzz_1e21_V_per_m2": 4.09, "asymmetry": 0.13}, "C4": {"Vzz_1e21_V_per_m2": 3.92, "asymmetry": 0.09}, "C5": {"Vzz_1e21_V_per_m2": 2.51, "asymmetry": 0.31}, "C6": {"Vzz_1e21_V_per_m2": -2.62, "asymmetry": 0.54}, "C7": {"Vzz_1e21_V_per_m2": 3.73, "asymmetry": 0.29}, "C8": {"Vzz_1e21_V_per_m2": 2.1, "asymmetry": 0.61}, "C9": {"Vzz_1e21_V_per_m2": 3.72, "asymmetry": 0.04}, "C10": {"Vzz_1e21_V_per_m2": 3.71, "asymmetry": 0.69}, "C11": {"Vzz_1e21_V_per_m2": -2.69, "asymmetry": 0.33}, "C12": {"Vzz_1e21_V_per_m2": -2.68, "asymmetry": 0.29}, "C13": {"Vzz_1e21_V_per_m2": 2.34, "asymmetry": 0.43}, "C14": {"Vzz_1e21_V_per_m2": 3.72, "asymmetry": 0.69}, "C15": {"Vzz_1e21_V_per_m2": 2.56, "asymmetry": 0.42}, "C16": {"Vzz_1e21_V_per_m2": 2.89, "asymmetry": 0.04}, "H1": {"Vzz_1e21_V_per_m2": 2.91, "asymmetry": 0.06, "isotope": "2H", "quadrupole_coupling_size_MHz": 0.201, "highest_NQR_line_MHz": 0.154}, "H2": {"Vzz_1e21_V_per_m2": 2.86, "asymmetry": 0.02, "isotope": "2H", "quadrupole_coupling_size_MHz": 0.198, "highest_NQR_line_MHz": 0.149}, "H3": {"Vzz_1e21_V_per_m2": 2.84, "asymmetry": 0.06, "isotope": "2H", "quadrupole_coupling_size_MHz": 0.197, "highest_NQR_line_MHz": 0.15}, "H4": {"Vzz_1e21_V_per_m2": 2.77, "asymmetry": 0.08, "isotope": "2H", "quadrupole_coupling_size_MHz": 0.192, "highest_NQR_line_MHz": 0.147}, "H5": {"Vzz_1e21_V_per_m2": 3.47, "asymmetry": 0.13, "isotope": "2H", "quadrupole_coupling_size_MHz": 0.24, "highest_NQR_line_MHz": 0.188}, "H6": {"Vzz_1e21_V_per_m2": 2.48, "asymmetry": 0.17, "isotope": "2H", "quadrupole_coupling_size_MHz": 0.171, "highest_NQR_line_MHz": 0.136}, "H7": {"Vzz_1e21_V_per_m2": 3.28, "asymmetry": 0.15, "isotope": "2H", "quadrupole_coupling_size_MHz": 0.227, "highest_NQR_line_MHz": 0.178}, "H8": {"Vzz_1e21_V_per_m2": 2.23, "asymmetry": 0.19, "isotope": "2H", "quadrupole_coupling_size_MHz": 0.154, "highest_NQR_line_MHz": 0.123}, "H9": {"Vzz_1e21_V_per_m2": 2.85, "asymmetry": 0.03, "isotope": "2H", "quadrupole_coupling_size_MHz": 0.197, "highest_NQR_line_MHz": 0.149}, "H10": {"Vzz_1e21_V_per_m2": 1.77, "asymmetry": 0.18, "isotope": "2H", "quadrupole_coupling_size_MHz": 0.123, "highest_NQR_line_MHz": 0.097}, "H11": {"Vzz_1e21_V_per_m2": 1.68, "asymmetry": 0.12, "isotope": "2H", "quadrupole_coupling_size_MHz": 0.116, "highest_NQR_line_MHz": 0.09}, "H12": {"Vzz_1e21_V_per_m2": 2.8, "asymmetry": 0.16, "isotope": "2H", "quadrupole_coupling_size_MHz": 0.193, "highest_NQR_line_MHz": 0.152}, "H13": {"Vzz_1e21_V_per_m2": 2.85, "asymmetry": 0.07, "isotope": "2H", "quadrupole_coupling_size_MHz": 0.197, "highest_NQR_line_MHz": 0.151}, "H14": {"Vzz_1e21_V_per_m2": 3.38, "asymmetry": 0.1, "isotope": "2H", "quadrupole_coupling_size_MHz": 0.234, "highest_NQR_line_MHz": 0.181}, "H15": {"Vzz_1e21_V_per_m2": 3.37, "asymmetry": 0.09, "isotope": "2H", "quadrupole_coupling_size_MHz": 0.233, "highest_NQR_line_MHz": 0.18}, "H16": {"Vzz_1e21_V_per_m2": 2.79, "asymmetry": 0.07, "isotope": "2H", "quadrupole_coupling_size_MHz": 0.193, "highest_NQR_line_MHz": 0.148}, "H17": {"Vzz_1e21_V_per_m2": 3.42, "asymmetry": 0.13, "isotope": "2H", "quadrupole_coupling_size_MHz": 0.236, "highest_NQR_line_MHz": 0.185}, "H18": {"Vzz_1e21_V_per_m2": 2.84, "asymmetry": 0.03, "isotope": "2H", "quadrupole_coupling_size_MHz": 0.196, "highest_NQR_line_MHz": 0.148}, "O1": {"Vzz_1e21_V_per_m2": -11.6, "asymmetry": 0.94, "isotope": "17O", "quadrupole_coupling_size_MHz": 7.19, "highest_NQR_line_MHz": 1.92}, "O2": {"Vzz_1e21_V_per_m2": -12.7, "asymmetry": 0.63, "isotope": "17O", "quadrupole_coupling_size_MHz": 7.88, "highest_NQR_line_MHz": 2.22}, "O3": {"Vzz_1e21_V_per_m2": -13.5, "asymmetry": 0.75, "isotope": "17O", "quadrupole_coupling_size_MHz": 8.37, "highest_NQR_line_MHz": 2.31}, "O4": {"Vzz_1e21_V_per_m2": -11.9, "asymmetry": 0.61, "isotope": "17O", "quadrupole_coupling_size_MHz": 7.35, "highest_NQR_line_MHz": 2.07}, "O5": {"Vzz_1e21_V_per_m2": 12.1, "asymmetry": 0.09, "isotope": "17O", "quadrupole_coupling_size_MHz": 7.48, "highest_NQR_line_MHz": 2.24}, "O6": {"Vzz_1e21_V_per_m2": 12.0, "asymmetry": 0.03, "isotope": "17O", "quadrupole_coupling_size_MHz": 7.41, "highest_NQR_line_MHz": 2.22}, "O7": {"Vzz_1e21_V_per_m2": -13.8, "asymmetry": 0.3, "isotope": "17O", "quadrupole_coupling_size_MHz": 8.57, "highest_NQR_line_MHz": 2.53}, "O8": {"Vzz_1e21_V_per_m2": -12.5, "asymmetry": 0.69, "isotope": "17O", "quadrupole_coupling_size_MHz": 7.76, "highest_NQR_line_MHz": 2.16}, "O9": {"Vzz_1e21_V_per_m2": -14.3, "asymmetry": 0.23, "isotope": "17O", "quadrupole_coupling_size_MHz": 8.87, "highest_NQR_line_MHz": 2.63}, "N1": {"Vzz_1e21_V_per_m2": -4.02, "asymmetry": 0.75, "Vzz_axis": "at 90° to the line to its nearest atom, an H", "isotope": "14N", "quadrupole_coupling_size_MHz": 1.99, "highest_NQR_line_MHz": 1.86}, "N2": {"Vzz_1e21_V_per_m2": -3.79, "asymmetry": 0.9, "Vzz_axis": "at 89° to the line to its nearest atom, an H", "isotope": "14N", "quadrupole_coupling_size_MHz": 1.87, "highest_NQR_line_MHz": 1.83}}}, "ground_state": {"method": "r²SCAN+rVV10", "program": "dft", "energy_above_hull_meV_per_atom": 142, "magnetic_order": "none"}, "notes_on_the_results": {"notes": ["By Löwdin's projections, N1's p orbital along the axis of Vzz holds 1.47 electrons, and the two across it 1.25 each on average; N2's p orbital along the axis of Vzz holds 1.46 electrons, and the two across it 1.25 each on average. These counts move charge from anions to cations, so they compare only between sites with like neighbours, and to about 0.03 electron. In our tests such counts followed large changes of a gradient, but not always those of about 10%.", "Where the asymmetry is near 1, Vzz's sign and axis say little.", "The remaining notes are on the crystal's structure and ground state.", "Its volume ends 8% smaller than in the measured structure from which it began. The calculation leaves out thermal and zero-point expansion."]}, "run_times": {"this_property": ["r²SCAN+rVV10 single point with electric field gradients (45 atoms, 108 k-points): 38 s on 16 vCPUs (AMD EPYC).", "r²SCAN+rVV10 single point (45 atoms, 108 k-points): 45 s on 16 vCPUs (AMD EPYC).", "Together these used 22 vCPU-minutes."]}}